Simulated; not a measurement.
{"material": "amorphous SiO₂/largely crystalline HfO₂ with an oxide layer of 50% Ge and 50% Li, at 3.6×10¹⁴ cations/cm²", "family": "thinner and thicker dipole layers between amorphous silica and largely crystalline hafnia", "design": {"dopant": "Li", "codopant": "Ge", "share": 50, "cations": 4}, "added_cations_1e14_per_cm2": {"Ge": 1.81, "Li": 1.81}, "method": "Learned potentials made this structure. NEP89 quenched the two films, and PET-MAD relaxed them, and then, with every mass set to 25 u, melted the middle of the stack at 5000 K, held it at 3200 K for 4.5 ps, cooled it to 1400 K in 9 ps and then to 100 K, and relaxed it. r²SCAN at 500 eV (PAW, Γ point, dipole correction) then relaxed it for up to 12 steps, towards 0.12 eV/Å. Atoms tagged 0 stayed where the potentials put them, and those tagged 2 moved as one body. The undoped stacks' and crystalline oxides' values were calculated beforehand in the DFT code, with the same PAW files. A threshold shift is the vacuum step of a blank, which is the same stack with a layer of HfO₂, less this stack's. The blank's layer has as many cations as this one. What HSE06 adds to the blank is taken from a blank with eight. No cell was tested for whether bonds still join the silica to the hafnia.", "check_against_measurements": "At this dose the method failed its check. With La, Al and Y, mean shifts from the blank were 0.165 V off, where predicting no shift gives 0.166, though the three came out in the measured order. From the stack with no layer, which wasn't the check's zero, they were 0.05 V off. The measured values were interpolated or scaled from other doses, and the other elements and quantities are unchecked at this one. No measured shift was compared for Ge. No measured shift was compared for Li.", "limits": "There is no silicon channel, gate metal or fixed charge, and the layer was put at the interface by hand. The potentials have no explicit long-range electrostatics. PET-MAD's energies favour large dipoles more than r²SCAN's do, so it probably exaggerates differences between layers. The slab's free faces can set its gap. The melt's height is fixed by an assumed volume for each oxide, which the added thickness mostly repeats.", "note": "This is one small glass. Its step scatters from glass to glass by 0.6 to 1.2 V, depending on the layer, so only the mean of many is a prediction. A state's shares are as the DFT code divides it among the atoms, and another division would give other shares.", "zero_of_the_shifts": "The blank only adds HfO₂ to HfO₂, which should shift nothing, yet its vacuum step lies 0.21 ± 0.05 V from that of the stack with no layer, for an unknown cause. So the zero of these shifts is unsure by about that much, and those from the blank were mostly more negative than the measured ones.", "threshold_shift_of_all_cells_V": {"mean": -0.476, "standard_error": 0.076, "cells": 126, "mean_from_the_stack_with_no_layer": -0.257}, "r2SCAN": {"vacuum_step_hafnia_less_silica_eV": -0.37, "slab_gap_eV": 3.923, "highest_filled_state_shares": {"Si": 0.0, "O": 0.94, "Hf": 0.06, "Ge": 0.0, "Li": 0.0}, "lowest_empty_state_shares": {"Si": 0.01, "O": 0.49, "Hf": 0.46, "Ge": 0.03, "Li": 0.01}, "threshold_shift_V": -0.987, "largest_force_left_eV_per_angstrom": 0.309, "dopants": {"Ge": {"effective_coordination_number": 4.23, "oxygen_bond_angstrom": 1.791, "share_of_its_oxygens_on_Si": 0.33, "share_of_its_oxygens_on_Hf": 0.67}, "Li": {"effective_coordination_number": 3.13, "oxygen_bond_angstrom": 2.006, "share_of_its_oxygens_on_Si": 0.57, "share_of_its_oxygens_on_Hf": 0.57}}, "Si_O_Si_bridges": 42, "oxygens_on_one_Si": 12, "O_O_bonds": 0}, "structure_from_the_learned_potentials": {"cell_angstrom": [10.5, 10.5, 28.0], "elements": "Si Si O O O O Si Si O Si Si Si O O Si O O O O O Si Si Si O Si Si O O Si Si O Si O O O O O Si Si O O O O O O O O O O O Si O Si O O O Si O O O Si O O O O O O O O Si Si O O O O O O O O Hf Hf O Hf Hf O O Hf O O Hf Hf O O O Hf O O O O O O O Hf O O Hf Hf Hf Hf O O Hf Hf O O O Hf Hf O O O O O O Hf O O Hf Hf O O O O Hf O O Hf O O O Hf O Hf O O O Ge O Li Li O Ge O", "tags": "010100010111011111010101011000001110111100011011101101011010000110011010122222112222222112211212121211111112222112212221112122121212211111221111111111111", "positions_angstrom": [[0.085, 1.847, 6.548], [0.996, 8.025, 9.459], [5.733, 1.923, 9.21], [1.708, 2.181, 11.723], [9.48, 2.924, 5.916], [9.494, 8.159, 6.487], [8.336, 3.964, 6.543], [0.437, 7.919, 13.918], [6.788, 7.422, 6.258], [2.752, 3.453, 11.533], [6.937, 2.039, 10.236], [6.785, 8.792, 13.236], [6.843, 3.628, 5.968], [1.649, 4.69, 11.697], [5.192, 7.133, 11.338], [2.183, 5.434, 14.205], [5.845, 5.634, 11.451], [10.301, 0.472, 11.124], [8.656, 5.58, 6.439], [10.304, 9.206, 13.143], [0.212, 9.227, 6.838], [0.097, 2.018, 11.509], [4.4, 2.756, 8.815], [2.958, 8.037, 16.713], [8.275, 7.118, 6.919], [8.908, 7.179, 9.941], [1.137, 8.759, 10.919], [4.267, 8.167, 5.476], [3.259, 9.254, 6.226], [3.869, 7.798, 8.594], [1.657, 8.867, 6.115], [5.261, 3.991, 6.23], [2.993, 5.971, 18.842], [8.351, 5.971, 10.842], [0.532, 6.808, 12.707], [4.216, 2.88, 5.604], [6.373, 8.124, 11.822], [6.578, 0.668, 13.021], [7.296, 4.926, 11.469], [3.527, 3.298, 10.094], [1.594, 2.156, 5.998], [10.28, 0.24, 6.351], [2.362, 7.375, 9.022], [4.778, 7.786, 9.92], [1.996, 8.267, 14.153], [8.092, 7.309, 8.54], [8.291, 1.546, 9.523], [5.544, 9.913, 13.45], [7.17, 3.591, 10.605], [3.715, 9.208, 7.797], [3.265, 8.473, 15.174], [9.033, 8.581, 10.796], [5.203, 6.975, 6.155], [8.604, 2.774, 15.209], [8.313, 3.641, 8.124], [7.851, 10.088, 13.118], [10.229, 9.425, 11.529], [0.012, 2.103, 8.149], [10.435, 6.813, 9.528], [4.516, 6.73, 7.595], [3.172, 1.799, 6.275], [5.078, 5.465, 5.53], [3.427, 1.845, 7.886], [3.85, 3.748, 12.679], [10.078, 3.131, 10.411], [3.462, 0.288, 5.719], [4.916, 3.97, 7.842], [6.284, 1.72, 14.151], [6.512, 1.197, 11.523], [9.313, 2.744, 9.017], [1.033, 5.304, 13.069], [0.502, 9.185, 8.457], [4.375, 0.52, 17.535], [4.318, 4.352, 20.711], [1.841, 2.596, 22.469], [4.65, 6.102, 22.523], [9.9, 2.594, 22.523], [1.841, 6.099, 22.47], [3.152, 9.282, 18.976], [0.882, 4.321, 18.525], [3.207, 9.598, 20.996], [7.09, 9.6, 22.467], [5.795, 7.848, 22.097], [0.544, 4.344, 22.098], [4.318, 0.85, 20.712], [1.79, 7.849, 20.51], [0.543, 7.845, 22.097], [10.218, 7.34, 15.201], [7.196, 7.666, 14.259], [0.546, 0.845, 22.099], [8.458, 9.597, 20.996], [7.962, 2.38, 18.794], [5.263, 6.779, 17.706], [9.57, 0.846, 20.711], [5.077, 0.698, 15.532], [7.04, 7.845, 20.51], [6.751, 1.219, 16.848], [1.841, 9.597, 22.469], [9.322, 0.381, 16.638], [7.092, 6.1, 22.47], [6.215, 9.902, 18.739], [0.308, 6.382, 18.105], [4.269, 4.796, 17.622], [10.326, 4.592, 13.852], [5.935, 3.656, 17.774], [9.337, 6.344, 16.674], [4.046, 5.421, 13.81], [3.206, 6.101, 20.996], [5.793, 0.848, 22.098], [4.649, 9.598, 22.523], [7.088, 2.597, 22.468], [7.77, 9.786, 17.303], [10.448, 0.635, 18.32], [9.901, 6.095, 22.521], [1.79, 4.348, 20.513], [7.607, 5.355, 16.1], [8.457, 2.595, 20.997], [8.457, 6.096, 20.996], [4.647, 2.601, 22.524], [8.754, 9.879, 18.95], [2.376, 3.895, 17.266], [0.566, 9.26, 18.2], [9.568, 4.344, 20.712], [4.858, 5.161, 15.643], [3.207, 2.6, 20.996], [7.04, 0.847, 20.512], [3.536, 10.031, 15.085], [5.792, 4.349, 22.099], [7.815, 3.346, 17.03], [7.038, 4.349, 20.513], [4.449, 7.427, 14.698], [1.79, 0.85, 20.511], [9.568, 7.847, 20.709], [6.231, 6.908, 15.912], [5.893, 9.104, 16.275], [3.865, 2.623, 18.809], [5.905, 1.517, 18.728], [7.987, 7.734, 17.067], [4.319, 7.85, 20.709], [9.9, 9.595, 22.523], [1.756, 7.834, 18.403], [0.285, 2.562, 18.932], [4.777, 8.795, 18.016], [9.548, 4.393, 17.418], [9.649, 2.187, 12.837], [3.887, 6.873, 12.242], [8.952, 3.548, 13.732], [7.68, 4.484, 12.983], [2.384, 7.94, 12.192], [9.358, 0.982, 14.899], [1.57, 1.076, 17.156], [3.034, 1.928, 17.309], [3.961, 2.315, 15.843]]}, "structure_after_r2SCAN": {"cell_angstrom": [10.5, 10.5, 28.0], "elements": "Si Si O O O O Si Si O Si Si Si O O Si O O O O O Si Si Si O Si Si O O Si Si O Si O O O O O Si Si O O O O O O O O O O O Si O Si O O O Si O O O Si O O O O O O O O Si Si O O O O O O O O Hf Hf O Hf Hf O O Hf O O Hf Hf O O O Hf O O O O O O O Hf O O Hf Hf Hf Hf O O Hf Hf O O O Hf Hf O O O O O O Hf O O Hf Hf O O O O Hf O O Hf O O O Hf O Hf O O O Ge O Li Li O Ge O", "tags": "010100010111011111010101011000001110111100011011101101011010000110011010122222112222222112211212121211111112222112212221112122121212211111221111111111111", "positions_angstrom": [[0.085, 1.847, 6.548], [1.017, 8.058, 9.481], [5.733, 1.923, 9.21], [1.688, 2.41, 11.836], [9.48, 2.924, 5.916], [9.494, 8.159, 6.487], [8.336, 3.964, 6.543], [0.46, 8.136, 13.867], [6.788, 7.422, 6.258], [2.812, 3.606, 11.567], [6.969, 2.014, 10.212], [6.698, 8.707, 13.054], [6.843, 3.628, 5.968], [1.8, 4.921, 11.603], [5.256, 7.042, 11.247], [2.099, 5.54, 14.202], [5.81, 5.551, 10.956], [10.354, 0.619, 11.124], [8.656, 5.58, 6.439], [10.273, 9.356, 13.066], [0.212, 9.227, 6.838], [0.091, 2.169, 11.551], [4.4, 2.756, 8.815], [2.861, 8.731, 16.819], [8.275, 7.118, 6.919], [8.922, 7.224, 9.945], [1.188, 8.892, 10.88], [4.267, 8.167, 5.476], [3.259, 9.254, 6.226], [3.869, 7.798, 8.594], [1.657, 8.867, 6.115], [5.261, 3.991, 6.23], [2.785, 6.62, 18.92], [8.399, 5.979, 10.818], [0.742, 7.061, 12.663], [4.216, 2.88, 5.604], [6.579, 7.864, 11.684], [6.447, 0.538, 12.951], [7.264, 4.945, 11.319], [3.574, 3.299, 10.135], [1.594, 2.156, 5.998], [10.28, 0.24, 6.351], [2.362, 7.375, 9.022], [4.699, 7.851, 9.966], [1.954, 8.621, 14.229], [8.092, 7.309, 8.54], [8.312, 1.51, 9.478], [5.398, 9.747, 12.976], [7.313, 3.549, 10.558], [3.715, 9.208, 7.797], [3.21, 8.926, 15.231], [9.081, 8.675, 10.725], [5.203, 6.975, 6.155], [8.643, 3.382, 15.259], [8.313, 3.641, 8.124], [7.736, 9.999, 13.101], [10.262, 9.555, 11.462], [0.012, 2.103, 8.149], [10.456, 6.85, 9.566], [4.516, 6.73, 7.595], [3.172, 1.799, 6.275], [5.078, 5.465, 5.53], [3.427, 1.845, 7.886], [3.872, 3.936, 12.756], [10.091, 3.204, 10.374], [3.462, 0.288, 5.719], [4.916, 3.97, 7.842], [6.159, 1.572, 14.116], [6.543, 1.234, 11.523], [9.313, 2.744, 9.017], [1.074, 5.503, 12.936], [0.502, 9.185, 8.457], [4.147, 1.21, 17.614], [4.158, 5.039, 20.786], [1.681, 3.284, 22.543], [4.49, 6.789, 22.597], [9.74, 3.282, 22.598], [1.682, 6.786, 22.544], [3.054, 9.926, 19.064], [0.817, 5.044, 18.581], [3.048, 10.286, 21.07], [6.93, 10.287, 22.542], [5.635, 8.535, 22.172], [0.384, 5.031, 22.173], [4.158, 1.537, 20.786], [1.63, 8.536, 20.585], [0.383, 8.532, 22.172], [10.173, 7.526, 15.104], [6.936, 7.679, 14.234], [0.386, 1.532, 22.173], [8.298, 10.285, 21.07], [8.0, 2.985, 18.871], [5.164, 7.329, 17.903], [9.41, 1.533, 20.785], [4.885, 1.251, 15.643], [6.88, 8.532, 20.585], [6.576, 1.85, 16.903], [1.681, 10.284, 22.543], [9.174, 1.191, 16.849], [6.932, 6.787, 22.545], [6.075, 10.557, 18.764], [0.135, 7.104, 18.156], [4.202, 5.376, 17.856], [10.213, 4.856, 13.409], [5.863, 4.156, 17.957], [9.221, 6.893, 16.706], [3.993, 5.558, 14.011], [3.047, 6.788, 21.071], [5.633, 1.535, 22.173], [4.49, 10.285, 22.597], [6.928, 3.284, 22.542], [7.66, 10.452, 17.343], [10.225, 1.391, 18.556], [9.741, 6.783, 22.595], [1.63, 5.035, 20.587], [7.448, 5.891, 16.407], [8.297, 3.282, 21.071], [8.298, 6.783, 21.07], [4.488, 3.288, 22.598], [8.597, 10.514, 19.025], [2.309, 4.57, 17.297], [0.511, 10.087, 18.332], [9.408, 5.031, 20.786], [4.784, 5.583, 15.884], [3.048, 3.287, 21.07], [6.88, 1.534, 20.586], [3.563, 10.463, 14.955], [5.633, 5.036, 22.174], [7.77, 3.88, 17.098], [6.878, 5.036, 20.587], [4.288, 7.76, 14.881], [1.63, 1.537, 20.585], [9.409, 8.534, 20.783], [6.086, 7.433, 16.041], [5.727, 9.637, 16.374], [3.681, 3.297, 18.859], [5.703, 2.157, 18.774], [7.945, 8.415, 16.951], [4.159, 8.537, 20.784], [9.74, 10.282, 22.597], [1.582, 8.564, 18.474], [0.316, 3.278, 19.071], [4.673, 9.334, 18.161], [9.548, 4.96, 17.425], [9.587, 2.364, 12.83], [4.122, 6.873, 12.383], [8.879, 3.774, 13.623], [7.498, 4.596, 12.897], [2.615, 8.163, 12.248], [10.352, 2.077, 15.739], [1.264, 1.912, 17.051], [2.813, 2.651, 17.297], [3.739, 2.884, 15.772]]}, "run_times": ["melt and quench of 2 cells with the learned potential PET-MAD, 64 runs (153 atoms): 1,897 to 5,195 s each on 4 vCPUs (AMD EPYC, Intel Xeon).", "r²SCAN relaxation, 127 runs (153 atoms): 91 to 842 s each on 16 vCPUs (AMD EPYC, Intel Xeon).", "HSE06 single point, 4 runs (153 atoms): 380 to 517 s each on 16 vCPUs (AMD EPYC)."]}